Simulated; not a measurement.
{"formula": "YMn3(BO3)4", "space_group": "R3", "property": "infrared spectrum", "method": {"name": "r²SCAN+U (U = 1.7 eV on Mn), from the harmonic vibrations at Γ and the Born charges, with those charges from Berry phases, and with the electronic permittivity in HSE06", "program": "dft", "known_error": "In our tests of r²SCAN on 200 measured infrared and Raman lines of 41 crystals, half of the frequencies were within 1.6% and nine in ten within 7%, soft ones worst, but no intensity was compared with a measurement; none of those tests was on a magnet."}, "notes": ["In our tests HSE06's electronic permittivity was 5% below the measured one in MnO, and 7 to 25% below PBEsol+U's in four oxides.", "By symmetry, the optical modes are 19A + 19E, seen in both Raman and infrared spectra.", "Only a few kinds of bond are examined in naming a mode's motion, so it may also stretch others.", "The lines are at their harmonic, transverse frequencies. Stability away from Γ wasn't calculated. Intensities are areas, averaged over directions and for a mole of the formula as it's written. A relative one has the largest as 100. Brackets give the direction of the field that is absorbed. Only the main shares of the kinetic energy are given.", "The remaining notes are on the crystal's structure and ground state.", "In our tests on oxides, the gap in r²SCAN with a U missed measured ones by 0.5 eV on average, and was about as often too wide as too narrow.", "r²SCAN+U can choose the wrong magnetic order, or give one to a crystal that really has none.", "With a U, an order of the d orbitals can distort a crystal far more than it really does."], "caution": "The crystal's structure or ground state is in some doubt; see the notes after the results.", "structure": {"cell": {"a": 9.433, "c": 7.718}, "sites": [["Y", "3a", 0, 0, 0], ["Mn", "9b", 0.0015, 0.552, 0.0212], ["B", "3a", 0, 0, 0.521], ["B", "9b", 0.1184, 0.337, 0.8593], ["O", "9b", 0.0177, 0.1956, 0.1882], ["O", "9b", 0.0223, 0.602, 0.5684], ["O", "9b", 0.1402, 0.4508, 0.4869], ["O", "9b", 0.1465, 0.1452, 0.5224]], "relaxed_in": "r²SCAN+U (U = 1.7 eV on Mn)", "starting_structure": "a guess, made by putting other elements into a known structure and scaling its cell"}, "values": {"infrared_active_lines": 38, "strongest_line_cm-1": 1170, "its_intensity_km_per_mol": 7571, "total_intensity_km_per_mol": 22119, "highest_polar_longitudinal_frequency_cm-1": 1457, "lines": [{"frequency_cm-1": 106, "symmetry": "E (⊥ c)", "relative_intensity": 2, "raman_active": true, "kinetic_energy": "Y 42%, O 32%, Mn 23%"}, {"frequency_cm-1": 128, "symmetry": "A (∥ c)", "relative_intensity": 0, "raman_active": true, "kinetic_energy": "Mn 34%, Y 34%, O 29%"}, {"frequency_cm-1": 165, "symmetry": "E (⊥ c)", "relative_intensity": 0, "raman_active": true, "kinetic_energy": "O 45%, Mn 31%, Y 17%"}, {"frequency_cm-1": 168, "symmetry": "A (∥ c)", "relative_intensity": 1, "raman_active": true, "kinetic_energy": "O 72%"}, {"frequency_cm-1": 194, "symmetry": "E (⊥ c)", "relative_intensity": 0, "raman_active": true, "kinetic_energy": "O 67%, Mn 23%"}, {"frequency_cm-1": 201, "symmetry": "A (∥ c)", "relative_intensity": 0, "raman_active": true, "kinetic_energy": "Mn 54%, O 39%"}, {"frequency_cm-1": 207, "symmetry": "A (∥ c)", "relative_intensity": 0, "raman_active": true, "kinetic_energy": "O 57%, Y 21%, Mn 20%"}, {"frequency_cm-1": 232, "symmetry": "E (⊥ c)", "relative_intensity": 0, "raman_active": true, "kinetic_energy": "O 57%, Mn 37%"}, {"frequency_cm-1": 234, "symmetry": "A (∥ c)", "relative_intensity": 0, "raman_active": true, "kinetic_energy": "O 62%, Mn 26%"}, {"frequency_cm-1": 257, "symmetry": "E (⊥ c)", "relative_intensity": 1, "raman_active": true, "kinetic_energy": "O 69%, Mn 26%", "motion": "turns BO₃ groups"}, {"frequency_cm-1": 260, "symmetry": "A (∥ c)", "relative_intensity": 4, "raman_active": true, "kinetic_energy": "O 60%, Mn 34%"}, {"frequency_cm-1": 281, "symmetry": "E (⊥ c)", "relative_intensity": 5, "raman_active": true, "kinetic_energy": "O 73%, Mn 19%"}, {"frequency_cm-1": 301, "symmetry": "A (∥ c)", "relative_intensity": 4, "raman_active": true, "kinetic_energy": "O 70%", "motion": "shifts BO₃ groups"}, {"frequency_cm-1": 323, "symmetry": "E (⊥ c)", "relative_intensity": 3, "raman_active": true, "kinetic_energy": "O 72%"}, {"frequency_cm-1": 335, "symmetry": "E (⊥ c)", "relative_intensity": 0, "raman_active": true, "kinetic_energy": "O 87%"}, {"frequency_cm-1": 340, "symmetry": "A (∥ c)", "relative_intensity": 2, "raman_active": true, "kinetic_energy": "O 81%"}, {"frequency_cm-1": 352, "symmetry": "E (⊥ c)", "relative_intensity": 12, "raman_active": true, "kinetic_energy": "O 63%, Mn 22%", "motion": "stretches Mn–O"}, {"frequency_cm-1": 389, "symmetry": "A (∥ c)", "relative_intensity": 0, "raman_active": true, "kinetic_energy": "O 72%", "motion": "stretches Mn–O"}, {"frequency_cm-1": 399, "symmetry": "A (∥ c)", "relative_intensity": 7, "raman_active": true, "kinetic_energy": "O 68%, Mn 17%", "motion": "stretches Mn–O"}, {"frequency_cm-1": 421, "symmetry": "E (⊥ c)", "relative_intensity": 8, "raman_active": true, "kinetic_energy": "O 69%, Mn 25%", "motion": "stretches Mn–O"}, {"frequency_cm-1": 470, "symmetry": "E (⊥ c)", "relative_intensity": 20, "raman_active": true, "kinetic_energy": "O 60%, Mn 35%", "motion": "stretches Mn–O"}, {"frequency_cm-1": 484, "symmetry": "A (∥ c)", "relative_intensity": 2, "raman_active": true, "kinetic_energy": "O 69%, Mn 27%", "motion": "stretches Mn–O"}, {"frequency_cm-1": 580, "symmetry": "E (⊥ c)", "relative_intensity": 0, "raman_active": true, "kinetic_energy": "O 83%", "motion": "bends BO₃ groups"}, {"frequency_cm-1": 595, "symmetry": "A (∥ c)", "relative_intensity": 0, "raman_active": true, "kinetic_energy": "O 79%, B 15%", "motion": "bends BO₃ groups"}, {"frequency_cm-1": 617, "symmetry": "E (⊥ c)", "relative_intensity": 0, "raman_active": true, "kinetic_energy": "O 84%", "motion": "bends BO₃ groups"}, {"frequency_cm-1": 658, "symmetry": "A (∥ c)", "relative_intensity": 2, "raman_active": true, "kinetic_energy": "O 79%, B 20%", "motion": "bends BO₃ groups"}, {"frequency_cm-1": 661, "symmetry": "E (⊥ c)", "relative_intensity": 2, "raman_active": true, "kinetic_energy": "O 88%", "motion": "bends BO₃ groups"}, {"frequency_cm-1": 687, "symmetry": "A (∥ c)", "relative_intensity": 10, "raman_active": true, "kinetic_energy": "B 61%, O 37%", "motion": "bends BO₃ groups"}, {"frequency_cm-1": 716, "symmetry": "E (⊥ c)", "relative_intensity": 1, "raman_active": true, "kinetic_energy": "B 67%, O 32%", "motion": "bends BO₃ groups"}, {"frequency_cm-1": 735, "symmetry": "A (∥ c)", "relative_intensity": 3, "raman_active": true, "kinetic_energy": "B 66%, O 33%", "motion": "bends BO₃ groups"}, {"frequency_cm-1": 952, "symmetry": "A (∥ c)", "relative_intensity": 0, "raman_active": true, "kinetic_energy": "O 99%", "motion": "stretches B–O symmetrically"}, {"frequency_cm-1": 976, "symmetry": "E (⊥ c)", "relative_intensity": 0, "raman_active": true, "kinetic_energy": "O 99%", "motion": "stretches B–O symmetrically"}, {"frequency_cm-1": 988, "symmetry": "A (∥ c)", "relative_intensity": 0, "raman_active": true, "kinetic_energy": "O 100%", "motion": "stretches B–O symmetrically"}, {"frequency_cm-1": 1170, "symmetry": "E (⊥ c)", "relative_intensity": 100, "raman_active": true, "kinetic_energy": "B 73%, O 27%", "motion": "stretches B–O antisymmetrically"}, {"frequency_cm-1": 1180, "symmetry": "A (∥ c)", "relative_intensity": 10, "raman_active": true, "kinetic_energy": "B 74%, O 26%", "motion": "stretches B–O antisymmetrically"}, {"frequency_cm-1": 1216, "symmetry": "E (⊥ c)", "relative_intensity": 26, "raman_active": true, "kinetic_energy": "B 73%, O 27%", "motion": "stretches B–O antisymmetrically"}, {"frequency_cm-1": 1355, "symmetry": "E (⊥ c)", "relative_intensity": 64, "raman_active": true, "kinetic_energy": "B 74%, O 26%", "motion": "stretches B–O antisymmetrically"}, {"frequency_cm-1": 1357, "symmetry": "A (∥ c)", "relative_intensity": 0, "raman_active": true, "kinetic_energy": "B 73%, O 27%", "motion": "stretches B–O antisymmetrically"}]}, "ground_state": {"method": "r²SCAN+U", "program": "dft", "energy_above_hull_meV_per_atom": 28, "magnetic_order": "ferromagnetic"}, "notes_on_the_results": {"notes": ["The Born charges, as means over directions and each element's atoms, are 3.90 for Y, 3.32 for Mn, 2.58 for B and −2.01 for O. A line's dipole needn't follow from the mean Born charges, since their principal values run from 0.61 to 3.71 for B and from −3.88 to −0.91 for O.", "The remaining notes are on the crystal's structure and ground state.", "The crystal's relaxation began in space group R32 with 20 atoms in the primitive cell, and didn't keep that symmetry."]}, "run_times": {"this_property": ["r²SCAN+U finite-difference Γ-point phonons with their ground state (20 atoms, 5×5×5 k-mesh, spin-polarised): 20 min on 16 vCPUs (Intel Xeon).", "r²SCAN+U single point with Berry-phase polarisation, 41 runs (20 atoms, 6×6×6 k-mesh, spin-polarised): 22 to 84 s each on 16 vCPUs, summing to 27 min.", "HSE06 single point (20 atoms, 54 k-points, spin-polarised): 2.2 min on 16 vCPUs (AMD EPYC).", "HSE06 DFPT permittivity and Born charges with their ground state (20 atoms, 54 k-points, further k-points of its own for the field's response, spin-polarised): 11 min on 32 vCPUs (Intel Xeon).", "Together these used 19 vCPU-hours."]}}